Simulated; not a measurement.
{"formula": "KNa2InCl6", "space_group": "R3", "property": "effective masses", "method": {"name": "r²SCAN+rVV10 without spin–orbit coupling or phonons, as the bare bands' conductivity masses, averaged over each edge's carriers at 300 K", "program": "The DFT code and BoltzTraP2 26.3.1", "known_error": "We have no test on bands as narrow as its holes', whose masses depend strongly on the functional, and whose real carriers often hop as small polarons, while in our tests the electrons' masses of 12 semiconductors were 8% off HSE06's."}, "notes": ["A carrier's mass is the harmonic mean over directions.", "The distance to the next band is the least at one k-point, among the states within 0.1 eV of the edge.", "Coordinates of k are in the reciprocal axes of the conventional cell.", "The remaining notes are on the crystal's structure and ground state.", "The gap of a halide in r²SCAN+rVV10 is typically 25 to 35% too narrow, by our tests."], "values": {"electron_mass_mₑ": 0.91, "electron_masses_by_direction_mₑ": {"in the ab plane": 0.9, "along c": 0.94}, "electron_density_of_states_mass_mₑ": 0.84, "effective_density_of_conduction_states_at_300_K_per_cm3": 1.9e+19, "conduction_bottom_at": "Γ", "distance_to_the_next_conduction_band_eV": 2.59, "hole_mass_mₑ": 21, "hole_masses_by_direction_mₑ": {"in the ab plane": 27, "along c": 15}, "hole_density_of_states_mass_mₑ": 27, "effective_density_of_valence_states_at_300_K_per_cm3": 3.6e+21, "valence_top_at": "zone-boundary point k = (0, 0.5, 1)", "distance_to_the_next_valence_band_eV": 0.0}, "structure": {"cell": {"a": 6.955, "c": 18.922}, "sites": [["K", "3a", 0, 0, 0], ["Na", "3a", 0, 0, 0.1956], ["Na", "3a", 0, 0, 0.7109], ["In", "3a", 0, 0, 0.5172], ["Cl", "9b", 0.0315, 0.3554, 0.1118], ["Cl", "9b", 0.0702, 0.7063, 0.2681]], "relaxed_in": "r²SCAN+rVV10", "starting_structure": "a calculated one from the Alexandria database"}, "ground_state": {"method": "r²SCAN+rVV10", "program": "dft", "energy_above_hull_meV_per_atom": 29, "magnetic_order": "none"}, "run_times": {"this_property": ["r²SCAN+rVV10 single point with band energies, 2 runs (10 atoms, 50 k-points): 7 s (bands at 1 k-point) and 20 s (bands at 40 k-points) on 4 vCPUs (Intel Xeon).", "r²SCAN+rVV10 single point with band energies, 4 runs (10 atoms, 50 k-points): from 9 s (bands at 52 k-points) to 21 s (bands at 320 k-points) on 16 vCPUs (Intel Xeon), summing to 70 s.", "BoltzTraP2, band interpolation and Boltzmann transport (10 atoms, 9 bands, 318 irreducible k-points): 9 s on 4 vCPUs (AMD EPYC).", "Together these used 21 vCPU-minutes."]}}